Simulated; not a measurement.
{"formula": "Ag3CoCl2F6", "space_group": "P-1", "property": "effective masses", "method": {"name": "r²SCAN+U without spin–orbit coupling or phonons, as the bare bands' conductivity masses, averaged over each edge's carriers at 300 K", "program": "The DFT code and BoltzTraP2 26.3.1"}, "notes": ["A carrier's mass is the harmonic mean over directions.", "The distance to the next band is the least at one k-point, among the states within 0.1 eV of the edge.", "The moments are held in their order, which a real crystal may have lost at 300 K. Another order, even of nearly the same energy, can halve or double a heavy mass.", "These masses can depend strongly on the U, and with the same U two codes differed by a quarter in one of our tests. Real carriers in such a crystal may hop as small polarons, which are left out.", "The remaining notes are on the crystal's structure and ground state.", "r²SCAN+U can choose the wrong magnetic order, or give one to a crystal that really has none."], "caution": "Some of these results are doubtful; see the notes after them.", "values": {"electron_mass_mₑ": 3.3, "electron_masses_by_direction_mₑ": {"at 5° from [1−11]": 1.4, "at 5° from [1−1−1]": 8.6, "at 26° from [11−1]": 14}, "electron_density_of_states_mass_mₑ": 4.2, "effective_density_of_conduction_states_at_300_K_per_cm3": 2.1e+20, "distance_to_the_next_conduction_band_of_its_spin_eV": 0.02, "hole_mass_mₑ": 3.1, "hole_masses_by_direction_mₑ": {"at 20° from [101]": 1.9, "at 12° from b": 3.0, "at 11° from [10−1]": 7.3}, "hole_density_of_states_mass_mₑ": 4.4, "effective_density_of_valence_states_at_300_K_per_cm3": 2.3e+20, "distance_to_the_next_valence_band_of_its_spin_eV": 0.05}, "structure": {"cell": {"a": 4.909, "b": 6.321, "c": 6.786, "alpha": 64.66, "beta": 85.49, "gamma": 86.15}, "sites": [["Ag", "1a", 0, 0, 0], ["Ag", "1c", 0, 0.5, 0], ["Ag", "1f", 0.5, 0, 0.5], ["Co", "1g", 0, 0.5, 0.5], ["Cl", "2i", 0.3496, 0.1845, 0.1262], ["F", "2i", 0.1851, 0.6273, 0.6772], ["F", "2i", 0.2198, 0.1987, 0.6141], ["F", "2i", 0.2322, 0.6373, 0.2638]], "relaxed_in": "r²SCAN+U (U = 2.3 eV on Co)", "starting_structure": "a calculated one from the Alexandria database"}, "ground_state": {"method": "r²SCAN+U", "program": "dft", "energy_above_hull_meV_per_atom": 36, "magnetic_order": "antiferromagnetic"}, "notes_on_the_results": {"notes": ["The gap of these bands, 0.21 eV, is well under HSE06's, 1.20, but HSE06 can overstate the gaps of such compounds, so either may be the nearer.", "The real crystal may be a metal, without these band edges.", "The magnetic cell is twice as large as the crystal's primitive cell. That folds the bands, so the next band can be the same one, brought from another wavevector.", "The remaining notes are on the crystal's structure and ground state.", "The crystal's relaxation began in space group C2/m with 12 atoms in the primitive cell, and didn't keep that symmetry.", "The crystal has moments on Ag, which has no U, and in our tests on such compounds so narrow a gap in r²SCAN+U was typically a seventh of HSE06's."], "on_the_method": {"known_error": "We have no test on magnets or on bands as narrow as its electrons' and holes', whose masses depend strongly on the functional and the U, and whose real carriers often hop as small polarons."}}, "run_times": {"this_property": ["r²SCAN+U single point with band energies, 5 runs (24 atoms, 120 k-points, spin-polarised): from 82 s (bands at 269 k-points) to 3.0 min (bands at 292 k-points) on 16 vCPUs (Intel Xeon), summing to 10 min.", "BoltzTraP2, band interpolation and Boltzmann transport (24 atoms, 12 bands, 599 irreducible k-points): 9 s on 4 vCPUs (AMD EPYC).", "Together these used 2.8 vCPU-hours."]}}